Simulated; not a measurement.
{"formula": "Co2C", "space_group": "Pnnm", "property": "optical response and colour of a metal", "method": {"name": "r²SCAN", "program": "dft", "known_error": "In our tests on 21 metals, its reflectance near 633 nm missed the measured one by 4 percentage points in the median, but by 19 to 28 in copper, TiN and AuAl₂, and in an earlier test by 38 in VN."}, "notes": ["The spectrum is that of independent particles, without local fields or spin–orbit coupling. The free electrons' damping isn't calculated, but taken as 0.1 eV. The transitions between bands are smeared by 0.1 eV, and their lifetimes, which would smooth peaks and dips, are left out.", "A reflectance is a flat surface's at normal incidence, and the colour is that of its mirror reflection in daylight. They and ε are means over polarisations. The film is free-standing and has that mean ε, and the sunlight is AM1.5G. The sphere is far smaller than the wavelength, and a value for a range is a mean over photon energy. The dip is the lowest clear local minimum from 390 to 750 nm, and its place is only rough.", "These are the figures of the magnetic order that is given, and can change much with that order. The plasma energy and colour can be far off if the moments are false.", "The lowest plasmon is taken as the first energy at which ε₁ rises through zero with an ε₂ under 2, or under 5 if that zero is sharp. The strongest peak of energy loss can lie far higher. Over 8 eV ε₁ often grazes zero, so the plasmon can be many eV wide, and another zero could have counted. Its energy hasn't been tested against measurement.", "The remaining notes are on the crystal's structure and ground state.", "r²SCAN puts the magnetic metals Cr, Fe and Co too low in energy beside many of their compounds, so one that has been made can seem unstable, most of all where that element is among its competing phases.", "r²SCAN can give a metal moments that are too large, or that the real one lacks, and can choose the wrong order."], "structure": {"cell": {"a": 4.293, "b": 4.41, "c": 2.855}, "sites": [["Co", "4g", 0.2591, 0.3469, 0], ["C", "2a", 0, 0, 0]], "relaxed_in": "r²SCAN", "starting_structure": "a measured one from the Crystallography Open Database"}, "values": {"unscreened_plasma_energy_of_free_electrons_eV": 2.32, "least_unscreened_plasma_energy_over_polarisations_eV": 1.96, "polarisation_of_plasmon_and_onset": "along b", "lowest_plasmon_eV": 13.06, "interband_onset_eV": null, "reflectance_percent": {"450 nm": 48, "550 nm": 51, "633 nm": 50, "650 nm": 51}, "permittivity_at_633_nm": {"ε1": 4.8, "ε2": 19}, "dip_in_reflectance": {"wavelength_nm": 480, "reflectance_percent": 48}, "interband_ε2": {"0.5 eV": 52, "0.75 eV": 48, "1 eV": 35, "1.25 eV": 30, "1.5 eV": 27, "2 eV": 18, "3 eV": 18, "5 eV": 8.3}, "colour_CIELAB": {"L*": 76, "a*": -1, "b*": 2, "C*": 2}, "sunlight_absorbed_by_an_opaque_piece_percent": 45, "daylight_through_a_10_nm_film_percent": 23, "width_of_hyperbolic_range_eV": 0.0, "absorption_of_a_small_sphere_in_water_um2_per_um3": {"400 to 700 nm": 12, "700 to 1350 nm": 4.4}, "mean_interband_ε2_from_800_to_2500_nm": 38}, "ground_state": {"method": "r²SCAN", "program": "dft", "energy_above_hull_meV_per_atom": 251, "magnetic_order": "antiferromagnetic"}, "notes_on_the_results": {"notes": ["The free electrons' plasma energy is 2.32 eV (2.3 along a, 2.6 along b and 2.0 along c). The plasmon is given for light polarised along b, where the crystal conducts best. That polarisation's ε₁ first rises through zero at 0.27 eV, but with an ε₂ of 118 that is too damped to count as a plasmon. The lowest zero that is sharp, or has little loss, is the plasmon at 13.06 eV.", "Up to 8 eV, the mean ε₂ of the transitions between bands has local peaks of 12 at 5.6 eV and 6.5 at 7.5 eV. For light polarised along b, the ε₂ of the transitions between bands is already over 1 at 0.3 eV, the lowest energy that is looked at, so no onset is given. A clear window, in which it stays under 1 just above the plasmon, is looked for only where the plasmon lies under 5 eV.", "At 633 nm, by axis, ε is 7.2 + 19i along a, −1.5 + 17i along b and 8.7 + 21i along c. Depending on the polarisation, it reflects 48% along a, 52% along b and 50% along c, a contrast of 5 points by the unrounded values.", "Between 0.5 and 5 eV, a small sphere of it in water absorbs with its most prominent peak at 4.87 eV, where its cross-section for each volume is 57 μm² per μm³ and ε is −1.5 + 6.3i for the polarisation that absorbs most. The sphere's plasmon needs ε₁ near −3.5 and a small ε₂.", "From 0.88 eV to 2.01 eV, ε₁ is negative for one polarisation and positive for another, and that is the widest of several such stretches. But to count as hyperbolic it has to be larger in size than ε₂ in both, and no such range is 0.05 eV wide. Within that stretch it comes nearest at 1.80 eV, where ε is 4.2 + 19i along a, −4.3 + 21i along b and 8.1 + 27i along c."]}, "run_times": {"this_property": ["r²SCAN single point with independent-particle optics (6 atoms, 1,536 k-points, 40 empty bands, spin-polarised): 75 min on 4 vCPUs (Intel Xeon)."]}}